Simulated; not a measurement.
{"formula": "CuGaTe2", "space_group": "I-42d", "property": "relaxed structure and ground state", "method": {"name": "optB88-vdW", "program": "VASP 6.6.1", "in_general": "The crystal is relaxed with density functional theory in VASP, a plane-wave PAW code, using optB88-vdW, a nonlocal van der Waals functional, with spin. DFT starts from a learned potential's guess (PET-MAD or PET-OMat) where that lies near the starting structure, and from the starting structure too where the guess goes far. A few collinear magnetic orders are tried wherever a moment survives, and the relaxation keeps the starting symmetry unless such an order lowers it. All this is at 0 K, for perfectly ordered crystals, without zero-point energy, spin–orbit coupling or a Hubbard U. VASP gives the energies, forces and stresses, and our own optimiser moves the atoms and the cell, with the stress corrected for the finite cutoff.", "caveats": ["Spin–orbit coupling, which is left out, may narrow or close this gap. In our tests on 257 tellurides, pooled over methods from PBE and r²SCAN to hybrids and G₀W₀, it took 0.2 eV off the gap in the median, and up to 0.6."]}, "values": {"volume_Å3_per_atom": 28.21, "density_g_per_cm3": 5.72, "formation_energy_eV_per_atom": -0.262, "band_gap_eV": 0.1, "least_direct_gap_eV": 0.1, "magnetic_order": "none"}, "structure": {"cell": {"a": 6.092, "c": 12.162}, "sites": [["Cu", "4a", 0, 0, 0], ["Ga", "4b", 0, 0, 0.5], ["Te", "8d", 0.2368, 0.25, 0.125]], "relaxed_in": "optB88-vdW", "starting_structure": "a calculated one from the Materials Project", "before_relaxation": {"space_group": "I-42d", "cell": {"a": 6.025, "c": 12.025}, "sites": [["Cu", "4a", 0, 0, 0], ["Ga", "4b", 0, 0, 0.5], ["Te", "8d", 0.2386, 0.25, 0.125]]}}, "measured": ["Measured at an unlisted temperature: a = 5.994 Å and c = 11.910 Å (Hahn et al., Zeitschrift für anorganische und allgemeine Chemie 271, 153, 1953; COD 1542204). The relaxed volume is 5.5% larger. Only the cell is compared, since that entry's coordinates are uncertain."], "notes_on_the_results": {"notes": ["Relaxed CuGaTe₂: space group I-42d, 8 atoms in the primitive cell, 28.21 Å³ per atom, 5.72 g/cm³", "Neighbours: Cu has 4 Te at 2.59 Å [CuTe₄ tetrahedron]. Ga has 4 Te at 2.68 Å [GaTe₄ tetrahedron]. Te has 2 Cu at 2.59 Å and 2 Ga at 2.68 Å.", "Formation energy: −0.262 eV per atom, from fcc Cu (space group Fm-3m), α-Ga (space group Cmce) and trigonal Te (space group P3_121).", "Magnetism: no moments survive from a start with parallel spins.", "Band gap (optB88-vdW): 0.10 eV, direct, at Γ. Spin–orbit coupling, which is left out, may narrow or close this gap. In our tests on 257 tellurides, pooled over methods from PBE and r²SCAN to hybrids and G₀W₀, it took 0.2 eV off the gap in the median, and up to 0.6."]}, "run_times": {"this_calculation": ["VASP, optB88-vdW single point, 3 runs (8 atoms): from 28 s (3×3×3 k-mesh, spin-polarised, light settings) to 38 s (128 k-points) on 16 vCPUs (Intel Xeon), summing to 1.7 min.", "The learned potential PET-OMat, finite-difference Hessian to precondition DFT's relaxation (8 atoms): 13 s on 4 vCPUs (Intel Xeon).", "VASP, optB88-vdW relaxation (8 atoms, 75 k-points, 3 steps): 76 s on 16 vCPUs (Intel Xeon).", "VASP, optB88-vdW single point with band energies (8 atoms, 5×5×5 k-mesh, bands at 76 k-points): 97 s on 16 vCPUs (AMD EPYC).", "Together these used 74 vCPU-minutes."]}}